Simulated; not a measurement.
{"formula": "Y2RuAuGa4", "space_group": "Amm2", "property": "relaxed structure and formation energy", "method": {"name": "r²SCAN", "program": "our DFT code", "known_error": "On alloys and other crystals with few anions or none in our tests, it missed measured formation enthalpies by 0.05 eV per atom and volumes by 1.5% on average. Its competing phases and elements may have used any of our builds. Put on one zero, their energies agreed within 0.13 meV per atom in nine of ten, but about one magnetic run in fifty ended in another state."}, "notes": ["A learned potential took the relaxation's first steps, and DFT finished it. No distortion of lower symmetry was looked for, except any that an order of spins or orbitals brings, so the crystal may be unstable against one.", "The values with spin–orbit coupling rest on a further run, with no atom moved. All the others leave it out. In our tests on six compounds, our DFT code and VASP differed by 0.01 eV per atom on average in the coupling's effect on the formation energy.", "The hull is built from a list of measured and predicted phases of these elements, in the same method. Most of those were relaxed by a learned potential and then loosely by DFT, which in a few left the potential's cell as it was.", "In our tests the cohesive energies of 22 transition metals missed by 0.4 eV per atom on average, and a compound carries its elements' errors in proportion.", "The states at the Fermi level are averaged over about 0.1 eV.", "A label such as Y1 counts that element's sites, in the structure's order.", "The formation energy is relative to hcp Y (ferromagnetic in r²SCAN, unlike the real metal; the moments lower that metal by about 40 meV per Y atom), hcp Ru, fcc Au and α-Ga.", "Our list of phases has no other structure of this formula, so none was compared."], "structure": {"cell": {"a": 6.734, "b": 4.332, "c": 10.24}, "sites": [["Y", "2a", 0, 0, 0], ["Y", "2b", 0.5, 0, 0.1647], ["Ru", "2a", 0, 0, 0.2857], ["Au", "2b", 0.5, 0, 0.8746], ["Ga", "4c", 0.1905, 0, 0.7106], ["Ga", "4c", 0.2985, 0, 0.4473]], "relaxed_in": "r²SCAN", "before_relaxation": {"source": "a calculated one from the Open Quantum Materials Database", "space_group": "Amm2", "cell": {"a": 6.764, "b": 4.38, "c": 10.266}, "sites": [["Y", "2a", 0, 0, 0], ["Y", "2b", 0.5, 0, 0.1663], ["Ru", "2a", 0, 0, 0.2858], ["Au", "2b", 0.5, 0, 0.8757], ["Ga", "4c", 0.191, 0, 0.7104], ["Ga", "4c", 0.2968, 0, 0.4502]]}}, "values": {"formation_energy_eV_per_atom": -0.668, "energy_above_hull_meV_per_atom": 79, "cohesive_energy_eV_per_atom": 4.33, "band_gap_eV": 0.0, "states_at_fermi_level_per_eV_per_atom": 0.55, "unenhanced_sommerfeld_coefficient_mJ_per_K2_per_mol_of_atoms": 1.29, "density_g_per_cm3": 8.39, "volume_Å3_per_atom": 18.67, "magnetic_order": "none", "formation_energy_with_spin_orbit_eV_per_atom": -0.679, "band_gap_with_spin_orbit_eV": 0.0, "states_at_fermi_level_with_spin_orbit_per_eV_per_atom": 0.55, "dimensions_of_bonding": 3, "is_polar": true, "nearest_neighbours_Å": {"Ga–Ga": 2.57, "Ru–Ga": 2.6, "Au–Ga": 2.66, "Y–Ru": 2.93, "Y–Au": 2.97}, "neighbours": {"Y1": "3 Ru (1 at 2.93 and 2 at 3.08 Å), 10 Ga (4 at 3.00, 2 at 3.23 and 4 at 3.32 Å), 2 Au at 3.60 Å and 2 Y at 3.77 Å", "Y2": "3 Au (1 at 2.97 and 2 at 3.05 Å), 10 Ga (4 at 3.04, 2 at 3.20 and 4 at 3.39 Å), 2 Ru at 3.59 Å and 2 Y at 3.77 Å", "Ru": "6 Ga (2 at 2.60 and 4 at 2.63 Å) and 3 Y (1 at 2.93 and 2 at 3.08 Å)", "Au": "6 Ga (4 at 2.66 and 2 at 2.68 Å) and 3 Y (1 at 2.97 and 2 at 3.05 Å)", "Ga1": "2 Ga at 2.57 and 2.79 Å, 2 Ru at 2.63 Å, 1 Au at 2.68 Å and 5 Y (2 at 3.04, 1 at 3.23 and 2 at 3.32 Å)", "Ga2": "1 Ru at 2.60 Å, 2 Au at 2.66 Å, 2 Ga at 2.71 and 2.79 Å and 5 Y (2 at 3.00, 1 at 3.20 and 2 at 3.39 Å) [2 more Ga at 3.33 Å]"}, "lowest_mixture_of_other_formulas": [{"formula": "Y2Ru5Ga9", "space_group": "I4/mmm", "share_of_atoms": 0.4, "formation_energy_eV_per_atom": -0.569, "structure_is_by_analogy": true}, {"formula": "YAuGa", "space_group": "Imm2", "share_of_atoms": 0.375, "formation_energy_eV_per_atom": -0.921, "structure_is_by_analogy": true}, {"formula": "YGa2", "space_group": "P6/mmm", "share_of_atoms": 0.225, "formation_energy_eV_per_atom": -0.773, "structure_is_from": "the Materials Project"}], "energy_above_that_mixture_meV_per_atom": 79}, "notes_on_the_results": {"notes": ["No lower state came from starting with parallel or opposed spins."]}, "run_times": {"relaxation_and_ground_state": ["The learned potential PET-MAD, first guess at the structure, which DFT may not use (8 atoms): 14 s on 4 vCPUs (AMD EPYC).", "Our DFT code, r²SCAN single point, 8 runs (8 atoms): from 11 s (240 k-points, light settings) to 28 s (240 k-points, spin-polarised, light settings) on 4 vCPUs (AMD EPYC), summing to 2.6 min.", "Our DFT code, r²SCAN single point, 4 runs (16 atoms, spin-polarised, light settings): from 19 s (120 k-points) to 31 s (160 k-points) on 16 vCPUs (AMD EPYC), summing to 99 s.", "Our DFT code, r²SCAN relaxation (8 atoms, 300 k-points, 6 steps): 13 s on 16 vCPUs (AMD EPYC).", "Our DFT code, r²SCAN single point with band energies (8 atoms, 288 k-points, bands at 262 k-points): 16 s on 16 vCPUs (AMD EPYC).", "Our DFT code, r²SCAN single point with density of states (8 atoms, 144 k-points, 1,152-point k-mesh for the density of states): 10 s on 16 vCPUs (AMD EPYC).", "Our DFT code, r²SCAN+SOC single point with density of states (8 atoms, 144 k-points, 1,152-point k-mesh for the density of states): 31 s on 16 vCPUs (AMD EPYC).", "Together these used 56 vCPU-minutes."]}}